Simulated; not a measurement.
{"formula": "Cs2VSeS2", "space_group": "C2/m", "property": "spin–orbit splittings at the band edges", "method": {"name": "r²SCAN with spin–orbit coupling", "program": "dft", "known_error": "In our tests on 11 semiconductors with no atom heavier than tellurium, r²SCAN's split-off energies were typically 5% under the measured ones (in Carrier and Wei, arXiv:cond-mat/0403409), while its gaps are usually too narrow, and its spin splittings have had only one test against measurement (Sakano et al., arXiv:1205.3005)."}, "notes": ["The bands, and so the gap, were made self-consistent with spin–orbit coupling, with no atom moved.", "The crystal has an inversion, which with time reversal keeps every level twofold, so no band's spins are split.", "Coordinates of k are in the reciprocal axes of the conventional cell."], "caution": "The crystal's structure or ground state is in some doubt; see the notes after the results.", "values": {"r²SCAN_gap_without_the_coupling_eV": 0.91, "r²SCAN_gap_with_the_coupling_eV": 0.91, "valence_top_at": "zone-boundary point k = (0.5, 0.5, −0.5)", "conduction_bottom_at": "Γ", "valence_spin_splitting_meV": 0, "valence_spin_splitting_coefficient_α_eV_Å": 0, "conduction_spin_splitting_meV": 0, "conduction_spin_splitting_coefficient_α_eV_Å": 0}, "structure": {"cell": {"a": 13.793, "b": 7.255, "c": 10.01, "beta": 125.62}, "sites": [["Cs", "4i", 0.0754, 0, 0.354], ["Cs", "4i", 0.2814, 0, 0.1734], ["V", "4i", 0.3982, 0, 0.8416], ["Se", "4i", 0.3972, 0, 0.6132], ["S", "4g", 0, 0.2575, 0], ["S", "4i", 0.2209, 0, 0.7798]], "relaxed_in": "r²SCAN+rVV10", "starting_structure": "a calculated one from the Open Quantum Materials Database"}, "ground_state": {"method": "r²SCAN+rVV10", "program": "dft", "energy_above_hull_meV_per_atom": 6, "magnetic_order": "none"}, "notes_on_the_results": {"notes": ["Without the coupling, neither edge is a threefold level that lies clear of the other bands, so no split-off energy is given.", "The remaining notes are on the crystal's structure and ground state.", "At its size, the gap in r²SCAN+rVV10 is typically 20 to 40% too narrow, by our tests, and can be under half the real one."]}, "run_times": {"this_property": ["r²SCAN single point, 2 runs (12 atoms): 14 s (30 k-points) and 16 s (100 k-points) on 4 vCPUs (Intel Xeon).", "r²SCAN single point with band energies, 2 runs (12 atoms, 60 k-points): 9 s (bands at 58 k-points) and 10 s (bands at 107 k-points) on 16 vCPUs (AMD EPYC).", "r²SCAN+SOC single point with band energies (12 atoms, 45 k-points, with a search for the band edges over many further k-points): 31 s on 16 vCPUs (Intel Xeon).", "Together these used 15 vCPU-minutes."]}}